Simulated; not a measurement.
{"formula": "NbV2In", "space_group": "P4/mmm", "property": "optical response and colour of a metal", "method": {"name": "r²SCAN", "program": "dft", "known_error": "In our tests on 21 metals, its reflectance near 633 nm missed the measured one by 4 percentage points in the median, but by 19 to 28 in copper, TiN and AuAl₂, and in an earlier test by 38 in VN."}, "notes": ["The spectrum is that of independent particles, without local fields or spin–orbit coupling. The free electrons' damping isn't calculated, but taken as 0.1 eV. The transitions between bands are smeared by 0.1 eV, and their lifetimes, which would smooth peaks and dips, are left out.", "A reflectance is a flat surface's at normal incidence, and the colour is that of its mirror reflection in daylight. They and ε are means over polarisations. The film is free-standing and has that mean ε, and the sunlight is AM1.5G. The sphere is far smaller than the wavelength, and a value for a range is a mean over photon energy.", "These are the figures of the magnetic order that is given, and can change much with that order. The plasma energy and colour can be far off if the moments are false.", "The lowest plasmon is taken as the first energy at which ε₁ rises through zero with an ε₂ under 2, or under 5 if that zero is sharp. The strongest peak of energy loss can lie far higher. Over 8 eV ε₁ often grazes zero, so the plasmon can be many eV wide, and another zero could have counted. Its energy hasn't been tested against measurement.", "The remaining notes are on the crystal's structure and ground state.", "r²SCAN can give a metal moments that are too large, or that the real one lacks, and can choose the wrong order.", "r²SCAN's large moments on V made several metals' volumes over 5% too large in our tests."], "caution": "The crystal's structure or ground state is in some doubt; see the notes after the results.", "values": {"unscreened_plasma_energy_of_free_electrons_eV": 2.27, "least_unscreened_plasma_energy_over_polarisations_eV": 1.52, "polarisation_of_plasmon_and_onset": "across c", "lowest_plasmon_eV": 14.9, "interband_onset_eV": null, "reflectance_percent": {"450 nm": 54, "550 nm": 54, "633 nm": 53, "650 nm": 53}, "permittivity_at_633_nm": {"ε1": 13, "ε2": 25}, "interband_ε2": {"0.5 eV": 23, "0.75 eV": 22, "1 eV": 23, "1.25 eV": 29, "1.5 eV": 25, "2 eV": 25, "3 eV": 25, "5 eV": 12}, "colour_CIELAB": {"L*": 78, "a*": 0, "b*": -1, "C*": 1}, "sunlight_absorbed_by_an_opaque_piece_percent": 46, "daylight_through_a_10_nm_film_percent": 16, "width_of_hyperbolic_range_eV": 0.0, "absorption_of_a_small_sphere_in_water_um2_per_um3": {"400 to 700 nm": 8.6, "700 to 1350 nm": 3.2}, "mean_interband_ε2_from_800_to_2500_nm": 25}, "structure": {"cell": {"a": 3.292, "c": 6.357}, "sites": [["Nb", "1a", 0, 0, 0], ["V", "2h", 0.5, 0.5, 0.2218], ["In", "1b", 0, 0, 0.5]], "relaxed_in": "r²SCAN", "starting_structure": "a calculated one from the Alexandria database"}, "ground_state": {"method": "r²SCAN", "program": "dft", "energy_above_hull_meV_per_atom": 53, "magnetic_order": "antiferromagnetic"}, "notes_on_the_results": {"notes": ["The free electrons' plasma energy is 2.27 eV (2.6 across c and 1.5 along c). The plasmon is given for light polarised across c, where the crystal conducts best. That polarisation's ε₁ first rises through zero at 0.48 eV, but with an ε₂ of 31 that is too damped to count as a plasmon. The lowest zero that is sharp, or has little loss, is the plasmon at 14.90 eV.", "Up to 8 eV, the mean ε₂ of the transitions between bands has a local peak of 30 at 1.3 eV. For light polarised across c, the ε₂ of the transitions between bands is already over 1 at 0.3 eV, the lowest energy that is looked at, so no onset is given. A clear window, in which it stays under 1 just above the plasmon, is looked for only where the plasmon lies under 5 eV.", "The absorption of a small sphere of it in water has no strong, clear peak between 0.5 and 5 eV, but rises to 44 μm² per μm³ by 5 eV. The sphere's plasmon needs ε₁ near −3.5 and a small ε₂.", "From 3.58 eV to 3.94 eV, ε₁ is negative for one polarisation and positive for another, and that is the widest of several such stretches. But to count as hyperbolic it has to be larger in size than ε₂ in both, and no such range is 0.05 eV wide. Within that stretch it comes nearest at 3.76 eV, where ε is −3.7 + 16i across c and 3.1 + 18i along c.", "The remaining notes are on the crystal's structure and ground state.", "The crystal lies 53 meV per atom above another structure of this formula, one from our own calculations in space group Fm-3m."]}, "run_times": {"this_property": ["r²SCAN single point with independent-particle optics (8 atoms, 640 k-points, 320-point k-mesh for the optics, 125 bands, k·p interpolation between the k-points, spin-polarised): 2.9 min on 4 vCPUs (Intel Xeon)."]}}